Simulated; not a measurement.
{"formula": "C9H8O4S", "space_group": "P-1", "property": "refractive index and optical absorption", "method": {"name": "r²SCAN+rVV10 by independent particles, moved to HSE06's gap, without excitons, local fields, phonons or spin–orbit coupling", "program": "dft", "known_error": "In our tests on three crystals of molecules or rare-gas atoms the refractive index was 6 to 9% too high, partly because their relaxed cells are denser than the measured ones."}, "notes": ["Local fields, which are strong in a molecule or a molecular ion, would lower the index most along its bonds, and can halve the birefringence, though they hardly changed a carbonate's.", "The onsets rest on HSE06's gap, which is too narrow in such crystals, and leave out excitons, which lower a real edge and so take back much of that error, or reverse it. In our two tests, that gap lay 0.3 and 0.4 eV above the measured edge of absorption.", "Coordinates of k are in the reciprocal axes of the conventional cell.", "The remaining notes are on the crystal's structure and ground state.", "In a crystal of molecules, the gap in r²SCAN+rVV10 was typically 35 to 45% narrower than by G₀W₀ in our tests."], "structure": {"cell": {"a": 4.93, "b": 9.193, "c": 10.487, "alpha": 69.69, "beta": 80.23, "gamma": 78.25}, "sites": [["C", "2i", 0.0872, 0.4215, 0.276], ["C", "2i", 0.0892, 0.2974, 0.7901], ["C", "2i", 0.0874, 0.7147, 0.2957], ["C", "2i", 0.0865, 0.4475, 0.8001], ["C", "2i", 0.2469, 0.9794, 0.8264], ["C", "2i", 0.2593, 0.4361, 0.3607], ["C", "2i", 0.2587, 0.584, 0.369], ["C", "2i", 0.2612, 0.4692, 0.8898], ["C", "2i", 0.3555, 0.9956, 0.6797], ["H", "2i", 0.0314, 0.9586, 0.8485], ["H", "2i", 0.0823, 0.3081, 0.2672], ["H", "2i", 0.102, 0.8265, 0.3043], ["H", "2i", 0.3718, 0.8754, 0.8904], ["H", "2i", 0.3023, 0.9407, 0.5266], ["H", "2i", 0.3931, 0.3339, 0.4188], ["H", "2i", 0.3944, 0.6006, 0.4322], ["H", "2i", 0.3697, 0.6166, 0.9539], ["O", "2i", 0.2136, 0.933, 0.6228], ["O", "2i", 0.2356, 0.6136, 0.8922], ["O", "2i", 0.4204, 0.3594, 0.9597], ["O", "2i", 0.4394, 0.9419, 0.3789], ["S", "2i", 0.307, 0.1321, 0.884]], "relaxed_in": "r²SCAN+rVV10", "starting_structure": "a measured one from the Crystallography Open Database"}, "values": {"refractive_index_at_long_wavelengths": 1.81, "electronic_permittivity": 3.28, "refractive_index_at_589_nm": 1.87, "refractive_index_at_589_nm_by_polarisation": {"at 50° from c": 1.58, "at 24° from b": 1.98, "at 52° from a": 2.03}, "birefringence_at_long_wavelengths": 0.377, "birefringence_at_589_nm": 0.442, "abbe_number": 16, "onset_of_direct_absorption_at_1_per_μm_eV": 3.34, "onset_above_band_gap_eV": 0.0, "onset_of_direct_absorption_at_10_per_μm_eV": 3.72, "direct_absorption_at_589_nm_per_μm": 0, "efficiency_of_an_ideal_solar_cell_0.5_μm_thick_by_direct_absorption_percent": 2.0}, "ground_state": {"method": "r²SCAN+rVV10", "program": "dft", "energy_above_hull_meV_per_atom": 179, "magnetic_order": "none"}, "notes_on_the_results": {"notes": ["Every transition is moved up by 0.74 eV, which makes the least direct gap 3.34 eV, as in HSE06. That is also its band gap, to within 0.02 eV.", "The transition across r²SCAN+rVV10's least direct gap, at the zone-boundary point k = (0.5, 0, 0.5), is weak: its Kane energy 2|p|²/m is 0.40 eV, as a mean over polarisations. The first transition at that point whose mean Kane energy is 1 eV or more lies 1.23 eV higher.", "Some polarisation reaches 1 per μm at 3.34 eV, and at 4.59 eV all of them do, a spread of 1.25 eV. The first polarisation lies at 9° from b and the last at 50° from a, 64° apart.", "Up to 10 eV, the mean ε₂, smoothed by 0.1 eV, has 5 peaks, of which the lowest in energy and the most prominent are 1.4 at 3.9 eV, 4.1 at 4.9 eV, 2.4 at 6.3 eV and 2.9 at 9.2 eV.", "The remaining notes are on the crystal's structure and ground state.", "Its volume ends 7% smaller than in the measured structure from which it began. The calculation leaves out thermal and zero-point expansion."]}, "run_times": {"this_property": ["HSE06 single point with band energies (44 atoms, 30 k-points, bands at 6 k-points): 29 s on 32 vCPUs (Intel Xeon).", "r²SCAN+rVV10 single point with independent-particle optics (44 atoms, 48 k-points, 180 bands, k·p interpolation between the k-points): 35 s on 16 vCPUs (AMD EPYC).", "r²SCAN+rVV10 single point with independent-particle optics (44 atoms, 48 k-points, 1 k-point for the optics, 62 empty bands): 23 s on 16 vCPUs (AMD EPYC).", "Together these used 31 vCPU-minutes."]}}